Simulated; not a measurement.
{"formula": "CaZrSiO5", "space_group": "C2/c", "property": "surface energy and band edges", "of": {"face": "(1 1 0)", "termination": "O, with CaSiO at 0.34 Å, O at 0.67 Å and O at 1.46 Å beneath it as cut"}, "method": {"name": "r²SCAN on a slab, with HSE06 for the band edges that are marked so", "program": "dft", "known_error": "In our tests on ten faces, ionisation energies were on average 0.4 eV off in HSE06 and 0.8 in r²SCAN, and up to 1.1 and 1.7 too low (MgO), and seven faces' affinities 0.3 and 0.4 eV off on average, and up to 0.9 and 1.2; the surface energy is untested."}, "notes": ["The band edges are the crystal's own, and leave out the face's states in the gap.", "The cut breaks 10.0 Ca–O (2.43 to 2.48 Å) and 5.0 Si–O (1.64 Å) bonds per nm², for the two new faces together.", "The slab is bare and stoichiometric. A learned potential (PET-OMat) chose its cut and starting positions, from which r²SCAN relaxed it, with its middle held. A reconstruction may have been missed.", "The remaining notes are on the crystal's structure and ground state.", "The gap in r²SCAN is typically 20 to 30% too narrow, by our tests."], "caution": "Some of these results are doubtful; see the notes after them.", "structure": {"cell": {"a": 6.745, "b": 8.947, "c": 7.383, "beta": 113.17}, "sites": [["Ca", "4e", 0, 0.3353, 0.25], ["Zr", "4a", 0, 0, 0], ["Si", "4e", 0, 0.6792, 0.25], ["O", "4e", 0, 0.0881, 0.25], ["O", "8f", 0.1081, 0.2147, 0.6318], ["O", "8f", 0.1734, 0.4343, 0.9072]], "relaxed_in": "r²SCAN", "starting_structure": "a calculated one from the Alexandria database", "slab": {"atoms": 64, "thickness_A": 20.4, "surface_cell": {"a": 5.6, "b": 7.38, "gamma": 103.7}}}, "values": {"surface_energy_J_per_m2": 1.4, "ionisation_energy_eV": 7.04, "electron_affinity_eV": 1.95, "ionisation_energy_hse06_eV": 7.9, "electron_affinity_hse06_eV": 1.64, "gap_at_face_eV": 4.13, "filled_surface_states_above_valence_top_eV": 0.96, "tensile_surface_stress_averaged_over_directions_N_per_m": -2.2, "outer_atoms_move_out_from_slab_middle_A": {"O": -0.17}}, "ground_state": {"method": "r²SCAN", "program": "dft", "energy_above_hull_meV_per_atom": 21, "magnetic_order": "none"}, "notes_on_the_results": {"notes": ["Relaxing forms new Si–O bonds of 1.74 Å in place of severed ones.", "It moves Si atoms by up to 1.2 Å, so the values are of a face that has rearranged, and may no longer end as it was cut.", "The surface stress isn't converged with thickness: a thinner slab gives -2.7 N/m.", "Another cut of this face, which the learned potential puts about as low or lower, wasn't calculated to the end or failed a check."]}, "run_times": {"this_property": ["The learned potential PET-OMat, first guess at the structure, which DFT may not use (16 atoms): 6 s on 4 vCPUs (AMD EPYC).", "The learned potential PET-OMat, screening and relaxations of candidate slabs, 3 runs (at most 128 atoms): from 2.8 min (1 face) to 17 min (15 faces) on 16 vCPUs (AMD EPYC), summing to 24 min.", "r²SCAN relaxation in a fixed cell, 8 runs (cell with vacuum): from 23 s (48 atoms, 9 k-points, 7 steps) to 96 s (80 atoms, 9 k-points, 10 steps) on 16 vCPUs (Intel Xeon), summing to 6.5 min.", "r²SCAN single point, 11 runs (cell with vacuum): from 14 s (48 atoms, 6 k-points) to 73 s (80 atoms, 12 k-points) on 16 vCPUs (Intel Xeon), summing to 6.8 min.", "r²SCAN single point, 3 runs (16 atoms): from 13 s to 25 s (both of those: 60 k-points) on 4 vCPUs (Intel Xeon), summing to 53 s.", "r²SCAN single point with band energies, 4 runs (cell with vacuum): from 71 s (64 atoms, 12 k-points, bands at 29 k-points) to 2.8 min (80 atoms, 12 k-points, bands at 29 k-points) on 16 vCPUs (Intel Xeon), summing to 6.9 min.", "r²SCAN single point with band energies, 2 runs (16 atoms, bands at 1 k-point): 7 s (30 k-points) and 7 s (45 k-points) on 4 vCPUs (Intel Xeon).", "HSE06 single point with band energies (16 atoms, 30 k-points, bands at 2 k-points): 20 s on 16 vCPUs (Intel Xeon).", "HSE06 single point, 2 runs (cell with vacuum): 58 s (48 atoms, 6 k-points) and 95 s (64 atoms, 4 k-points) on 16 vCPUs (Intel Xeon).", "Together these used 13 vCPU-hours.", "These runs were for 4 cuts of its faces together."]}}